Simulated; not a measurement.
{"formula": "WMoO6", "space_group": "R3m", "property": "second-order optical susceptibility", "method": {"name": "r²SCAN perturbation theory to third order, for the electrons at low frequency with the ions held", "program": "Our DFT code, with our own scripts for the figures over directions", "known_error": "In our tests on 17 crystals with gaps over 1.5 eV in r²SCAN, a main entry was typically 15% from the one measured with infrared light and at worst 3 times it, in NaNO₂, and small entries were far rougher."}, "notes": ["The response has local fields but no excitons, and keeps r²SCAN's own gap, which is about 2.4 eV on its k-mesh, though a mesh can miss the band edges.", "d is half of χ⁽²⁾, in Voigt's notation with x along a and z along c. Symmetry, and Kleinman's at low frequency, gives the entries that aren't listed, and all change sign in the inverted crystal.", "A powder's d is Kurtz and Perry's root mean square over orientations, which ignores phase matching. The largest d is a size, without its sign.", "The values leave out spin–orbit coupling.", "The remaining notes are on the crystal's structure and ground state.", "The gap in r²SCAN is typically 20 to 30% too narrow, by our tests."], "caution": "Some of these results are doubtful; see the notes after them.", "values": {"powder_d_pm_per_V": 32.2, "largest_d_with_pump_and_harmonic_polarised_alike_pm_per_V": 43.0, "light_polarised_for_that_d": "at θ = 53° from z and φ = −30° from x", "d_pm_per_V": {"d33": 26.7, "d31": 25.5, "d22": 15.2}, "refractive_indices_for_light_polarised": {"across c": 2.342, "along c": 2.129}, "miller_ratio_pm_per_V": 0.445}, "structure": {"cell": {"a": 5.403, "c": 13.37}, "sites": [["W", "3a", 0, 0, 0], ["Mo", "3a", 0, 0, 0.4995], ["O", "9b", 0.1656, 0.8344, 0.6045], ["O", "9b", 0.1663, 0.8337, 0.1048]], "relaxed_in": "r²SCAN", "starting_structure": "a calculated one from the Alexandria database"}, "ground_state": {"method": "r²SCAN", "program": "our DFT code", "energy_above_hull_meV_per_atom": 23, "magnetic_order": "none"}, "repeats": [{"of": "the static χ⁽²⁾", "report": ["Static χ⁽²⁾: ABINIT reaches it only in the LDA, so both programs were run in that, on the same structure. ABINIT, with norm-conserving potentials, gives a powder's d of 40.5 pm/V, and our DFT code 41.1. With their difference added, in proportion, to the tensor in r²SCAN, the powder's d is 31.7 pm/V, and the largest with pump and harmonic polarised alike 42.4.", "The repeat adds ABINIT's difference from our DFT code, which is known only in the LDA. So it tests neither our DFT code's nonlinear response in any other functional, nor our own scripts, which work out the figures for both codes."], "run_times": {"this_calculation": ["Our DFT code, LDA DFPT Raman tensors and χ⁽²⁾ with their ground state (8 atoms, 5×5×5 k-mesh, further k-points of its own for the field's response): 21 s on 16 vCPUs (AMD EPYC)."]}}], "notes_on_the_results": {"notes": ["Miller's ratio is the powder's d over the cube of the mean linear susceptibility. The run bounds its own numerical error at 0.05 pm/V in an entry of d.", "A vibration at Γ is imaginary, at 50i cm⁻¹, so in r²SCAN the crystal would distort, unless zero-point motion or heat holds it. The values are for the structure as it stands.", "The remaining notes are on the crystal's structure and ground state.", "Another structure of this formula, one from our own calculations in space group Pmn2_1, lies 19 meV per atom below the crystal."]}, "run_times": {"this_property": ["Our DFT code, r²SCAN DFPT Raman tensors and χ⁽²⁾ with their ground state (8 atoms, 5×5×5 k-mesh, further k-points of its own for the field's response): 39 s on 16 vCPUs (AMD EPYC)."]}}